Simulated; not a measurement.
{"material": "NbRh on AlGaN₂(0001)", "family": "contacts to nitride semiconductors", "design": {"semiconductor": "AlGaN2", "face": "(0001)", "contact": "NbRh"}, "name": "NbRh on AlGaN₂(0001)", "semiconductor": "AlGaN2", "semiconductor_face": "(0001)", "contact": "NbRh", "contact_structure": "relaxed from COD 2310202", "contact_space_group": "P4/mmm", "spin": "none, so any magnetic order is left out", "terminating_element": null, "segregated_element": null, "method": "Periodic cells of alternating semiconductor and contact, each with two interfaces and its own orientation of the contact, which takes the strain. The learned potential PET-MAD chose each cell's endings and arrangement. Our DFT code then relaxed all but the semiconductor's middle in r²SCAN (PAW, 480 eV). A barrier joins r²SCAN's Fermi level to the bulk's HSE06 band edges through the electrostatic potential in that middle, with spin–orbit coupling in the valence edge. It is the named face's, and the interface energy is the mean of that face's and the opposite one's. The interface energy is against the bulk semiconductor and the strained contact, whose strain energy is the learned potential's, at the chemical potentials given, which are in the middle of any range that is left free, and against the pure element for any added atoms. That with no reservoir has each cell at the potentials that favour it least, of those that the two crystals allow with the difference between the two mixed elements held as given. A relaxation has settled once its forces are under 0.12 eV/Å and the next step promises under 0.03 eV, or once they are under 0.35 eV/Å and two steps have gained under 0.03 eV.", "check_against_measurements": {"summary": "This method failed its comparison with measurements on such contacts. Against published electron barriers of 13 contacts on GaN and AlN, it was 1.16 eV off (root mean square), though studies of n-type and p-type layers differ by more than that among themselves. Within one study, the difference between two contacts was 1.00 eV off, which is worse than the 0.42 eV of predicting none. AlGaN₂, BN, most compounds and interface energies are unchecked. That comparison came before the search was made to favour stoichiometric faces, and a rerun of most of its cases was still worse than predicting none. The calculated gaps of GaN and AlN are 3.15 and 5.61 eV, against a measured 3.43 (Liu et al., MRS Proceedings) and 6.02 (Physical Review B 82, 075208, 2010). So these values are this method's, and aren't known to be a real contact's.", "properties": {}}, "notes": ["across this face the ordered alloy is a stack of pure planes, and each face is tried with only three of its four endings, so which parent compound's layer the contact meets, and a surplus of up to a plane, needn't be a preference", "on this polar face the barrier is rough, as the potential's slope in the semiconductor's middle is followed in a straight line to the face", "every interface is clean and at 0 K; the search lets the outer 3 to 4 Å of each crystal mix, which for a reactive metal can take up most or all of the contact, as that may be only 11 Å thick", "the search is short and can miss the lowest arrangement, and the barriers have no image lowering or band bending", "the k-mesh is shifted to leave out the zone's centre, so states at a band's very edge aren't sampled; a negative barrier means that the Fermi level lies in the band, and its size is rough", "VASP supplied the band edges' small steps from the k-mesh to the true extrema, and the spin–orbit shift", "the two mixed elements' chemical potentials differ as the energies of formation of AlN and GaN do, or as nearly as the contact allows", "in choosing the cells, any more or less N than a stoichiometric face has was priced at whichever end of the semiconductor's range of chemical potentials favours it least", "AlGaN₂ is an ordered crystal, which stands for the alloy with equal parts", "the search could add or remove outer atoms, so the element that meets the contact needn't be the one that usually ends this face"], "caution": "Some of these results are doubtful; see the notes after them.", "electron_barrier_eV": 1.3, "hole_barrier_eV": 2.88, "hse06_band_gap_eV": 4.18, "interface_energy_J_per_m2": 0.7, "interface_energy_with_no_reservoir_J_per_m2": 1.36, "values_are": "means over the cells", "cells_without_a_result": 0, "barrier_standard_error_eV": 0.21, "barrier_standard_error_is": "from these cells' scatter", "chemical_potentials_against_the_elements_eV": {"Al": -2.6, "Ga": -0.65, "N": -0.65, "Nb": -0.45, "Rh": -0.45}, "cells": [{"contact_face": "(100)", "contact_strains_percent": [2.1, -4.4], "area_angstrom2": 42.8, "formula": "Al20Ga21N46Nb21Rh16", "electron_barrier_eV": 1.38, "hole_barrier_eV": 2.8, "interface_energy_J_per_m2": 0.36, "rough_electron_barrier_at_the_opposite_face_eV": 1.43, "k_mesh": [6, 4, 1], "largest_force_eV_per_angstrom": 0.047, "relaxation_settled": true, "thickest_mixed_layer_angstrom": 0.2, "contact_atoms": 37, "contact_atoms_over_3.6_angstrom_from_the_semiconductors": 19, "structure_from_the_learned_potential": {"lattice_angstrom": [[0.0, 5.448, 0.0], [-7.864, -2.724, 0.0], [-3.135, -3.785, 35.936]], "species": ["Nb", "Nb", "Nb", "Nb", "Rh", "Rh", "Rh", "Rh", "Nb", "N", "Nb", "Nb", "Ga", "Nb", "N", "N", "N", "N", "N", "Ga", "Ga", "Ga", "Ga", "Ga", "N", "N", "N", "N", "N", "Al", "Al", "Al", "Al", "Al", "N", "N", "N", "N", "N", "Ga", "Ga", "Ga", "Ga", "Ga", "N", "N", "N", "N", "N", "Al", "Al", "Al", "Al", "Al", "N", "N", "N", "N", "N", "Ga", "Ga", "Ga", "Ga", "Ga", "N", "N", "N", "N", "N", "Al", "Al", "Al", "Al", "Al", "N", "N", "N", "N", "N", "Ga", "Ga", "Ga", "Ga", "Ga", "N", "N", "N", "N", "N", "Al", "Al", "Al", "Al", "Al", "N", "N", "N", "N", "N", "Nb", "Nb", "Nb", "Nb", "Nb", "Rh", "Rh", "Rh", "Rh", "Nb", "Nb", "Nb", "Nb", "Rh", "Rh", "Rh", "Rh", "Nb", "Nb", "Nb", "Nb", "Rh", "Rh", "Rh", "Rh"], "cartesian_positions_angstrom": [[-0.712, 2.749, -16.017], [-0.73, 0.028, -15.995], [-4.718, 2.772, -15.792], [-4.743, 0.086, -15.562], [-2.634, 4.085, -14.645], [-2.549, 1.389, -14.583], [-6.877, 1.345, -14.368], [-6.764, -1.389, -14.365], [-4.825, 2.647, -12.762], [-3.125, 3.57, -12.704], [-1.267, 2.801, -12.616], [-0.362, 0.041, -12.603], [-5.951, -0.001, -12.476], [-3.156, 0.074, -12.428], [-4.748, 2.715, -10.604], [-0.003, 5.444, -10.57], [-1.549, 2.73, -10.526], [-6.291, -0.017, -10.505], [-3.148, 0.012, -10.401], [-6.292, 1.8, -9.876], [-7.852, -0.917, -9.85], [-3.157, 1.87, -9.851], [-1.557, 4.532, -9.822], [-4.745, -0.94, -9.83], [-6.292, 1.816, -7.923], [-0.0, 1.81, -7.91], [-3.149, 1.832, -7.912], [-1.561, 4.539, -7.897], [-4.724, -0.919, -7.896], [-3.147, 0.003, -7.324], [-6.293, 0.0, -7.312], [-1.571, 2.722, -7.306], [-7.855, 2.723, -7.304], [-4.724, 2.721, -7.302], [-6.294, 0.002, -5.435], [-3.147, 0.002, -5.443], [-4.722, 2.722, -5.429], [0.002, 0.001, -5.43], [-1.574, 2.724, -5.432], [-7.864, -0.907, -4.751], [-4.719, -0.906, -4.755], [-6.292, 1.815, -4.748], [-1.575, 4.542, -4.754], [-3.147, 1.815, -4.752], [-7.864, -0.908, -2.798], [-4.718, -0.908, -2.798], [-6.291, 1.816, -2.798], [-1.573, 4.54, -2.798], [-3.145, 1.816, -2.798], [-6.291, 0.0, -2.226], [-3.145, 0.0, -2.226], [-4.718, 2.724, -2.226], [0.0, 0.0, -2.226], [-1.573, 2.724, -2.226], [-6.291, 0.0, -0.334], [-3.145, 0.0, -0.334], [-4.718, 2.724, -0.334], [0.0, 0.0, -0.334], [-1.573, 2.724, -0.334], [-7.864, -0.908, 0.334], [-4.718, -0.908, 0.334], [-6.291, 1.816, 0.334], [-1.573, 4.54, 0.334], [-3.145, 1.816, 0.334], [-7.864, -0.908, 2.3], [-4.718, -0.908, 2.3], [-6.291, 1.816, 2.3], [-1.573, 4.54, 2.3], [-3.145, 1.816, 2.3], [-6.291, 0.0, 2.872], [-3.145, 0.0, 2.872], [-4.718, 2.724, 2.872], [0.0, 0.0, 2.872], [-1.573, 2.724, 2.872], [-6.292, 0.004, 4.777], [-3.143, -0.001, 4.779], [-4.722, 2.722, 4.778], [-0.002, -0.001, 4.78], [-1.575, 2.728, 4.778], [-7.865, -0.906, 5.415], [-4.719, -0.907, 5.414], [-6.294, 1.817, 5.426], [-1.571, 4.541, 5.43], [-3.146, 1.817, 5.416], [-7.866, -0.905, 7.386], [-4.719, -0.911, 7.391], [-3.143, 1.813, 7.389], [-1.568, 4.541, 7.43], [-6.297, 1.818, 7.423], [-3.156, 0.003, 7.944], [-1.569, 2.71, 7.959], [-4.707, 2.724, 7.939], [0.0, 0.028, 7.966], [-6.299, -0.013, 7.948], [-3.176, -0.009, 9.859], [-1.594, 2.677, 9.857], [-4.688, 2.706, 9.851], [-6.288, -0.049, 9.844], [0.0, 0.107, 9.897], [-6.296, 1.866, 10.726], [-1.559, 4.592, 10.724], [-3.072, 1.856, 10.906], [-4.794, -0.87, 10.858], [-7.862, -0.803, 11.212], [-2.066, 3.187, 12.935], [-2.039, 0.458, 12.93], [-5.768, 3.183, 12.912], [-5.738, 0.462, 12.913], [0.032, 4.52, 13.968], [0.028, 1.805, 14.13], [-3.92, 1.82, 14.379], [-3.898, -0.904, 14.384], [-1.86, 3.148, 15.751], [-5.951, 3.123, 15.731], [-1.857, 0.399, 15.746], [-5.953, 0.426, 15.73], [-3.916, -0.974, 17.164], [0.034, 1.75, 17.15], [-3.884, 1.751, 17.171], [0.032, 4.474, 17.174], [-1.827, 3.1, 18.657], [-5.96, 3.082, 18.608], [-1.828, 0.353, 18.659], [-5.953, 0.384, 18.6]]}, "structure_relaxed_in_r2scan": {"lattice_angstrom": [[0.0, 5.448, 0.0], [-7.864, -2.724, 0.0], [-3.151, -3.618, 35.804]], "species": ["Nb", "Nb", "Nb", "Nb", "Rh", "Rh", "Rh", "Rh", "Nb", "N", "Nb", "Nb", "Ga", "Nb", "N", "N", "N", "N", "N", "Ga", "Ga", "Ga", "Ga", "Ga", "N", "N", "N", "N", "N", "Al", "Al", "Al", "Al", "Al", "N", "N", "N", "N", "N", "Ga", "Ga", "Ga", "Ga", "Ga", "N", "N", "N", "N", "N", "Al", "Al", "Al", "Al", "Al", "N", "N", "N", "N", "N", "Ga", "Ga", "Ga", "Ga", "Ga", "N", "N", "N", "N", "N", "Al", "Al", "Al", "Al", "Al", "N", "N", "N", "N", "N", "Ga", "Ga", "Ga", "Ga", "Ga", "N", "N", "N", "N", "N", "Al", "Al", "Al", "Al", "Al", "N", "N", "N", "N", "N", "Nb", "Nb", "Nb", "Nb", "Nb", "Rh", "Rh", "Rh", "Rh", "Nb", "Nb", "Nb", "Nb", "Rh", "Rh", "Rh", "Rh", "Nb", "Nb", "Nb", "Nb", "Rh", "Rh", "Rh", "Rh"], "cartesian_positions_angstrom": [[-0.755, 2.728, -15.943], [-0.739, 0.004, -15.93], [-4.724, 2.704, -15.83], [-4.805, 0.013, -15.615], [-2.73, 4.03, -14.559], [-2.613, 1.361, -14.549], [-6.856, 1.345, -14.326], [-6.691, -1.393, -14.259], [-4.761, 2.668, -12.796], [-3.088, 3.606, -12.566], [-1.258, 2.792, -12.675], [-0.382, 0.054, -12.67], [-5.938, 0.085, -12.408], [-3.177, 0.11, -12.415], [-4.748, 2.716, -10.573], [-0.007, 5.442, -10.603], [-1.532, 2.721, -10.523], [-6.299, -0.011, -10.452], [-3.15, 0.026, -10.367], [-6.296, 1.812, -9.878], [-7.861, -0.932, -9.857], [-3.151, 1.878, -9.848], [-1.55, 4.529, -9.851], [-4.741, -0.939, -9.832], [-6.295, 1.823, -7.901], [-0.001, 1.803, -7.889], [-3.147, 1.838, -7.883], [-1.56, 4.537, -7.883], [-4.722, -0.916, -7.874], [-3.142, 0.005, -7.334], [-6.294, 0.001, -7.324], [-1.568, 2.724, -7.31], [-7.86, 2.721, -7.304], [-4.724, 2.724, -7.304], [-6.292, 0.002, -5.428], [-3.145, 0.002, -5.432], [-4.721, 2.722, -5.415], [0.003, 0.001, -5.415], [-1.57, 2.724, -5.418], [-7.861, -0.907, -4.758], [-4.718, -0.905, -4.764], [-6.291, 1.814, -4.755], [-1.574, 4.542, -4.761], [-3.145, 1.815, -4.76], [-7.864, -0.908, -2.798], [-4.718, -0.908, -2.798], [-6.291, 1.816, -2.798], [-1.573, 4.54, -2.798], [-3.145, 1.816, -2.798], [-6.291, 0.0, -2.226], [-3.145, 0.0, -2.226], [-4.718, 2.724, -2.226], [0.0, 0.0, -2.226], [-1.573, 2.724, -2.226], [-6.291, 0.0, -0.334], [-3.145, 0.0, -0.334], [-4.718, 2.724, -0.334], [0.0, 0.0, -0.334], [-1.573, 2.724, -0.334], [-7.864, -0.908, 0.334], [-4.718, -0.908, 0.334], [-6.291, 1.816, 0.334], [-1.573, 4.54, 0.334], [-3.145, 1.816, 0.334], [-7.864, -0.908, 2.3], [-4.718, -0.908, 2.3], [-6.291, 1.816, 2.3], [-1.573, 4.54, 2.3], [-3.145, 1.816, 2.3], [-6.291, 0.0, 2.872], [-3.145, 0.0, 2.872], [-4.718, 2.724, 2.872], [0.0, 0.0, 2.872], [-1.573, 2.724, 2.872], [-6.29, 0.001, 4.765], [-3.141, -0.004, 4.765], [-4.721, 2.719, 4.766], [0.001, -0.002, 4.768], [-1.571, 2.726, 4.765], [-7.862, -0.908, 5.422], [-4.717, -0.911, 5.42], [-6.292, 1.813, 5.437], [-1.569, 4.538, 5.436], [-3.143, 1.813, 5.42], [-7.861, -0.903, 7.378], [-4.718, -0.912, 7.375], [-3.141, 1.812, 7.376], [-1.567, 4.541, 7.411], [-6.293, 1.814, 7.413], [-3.156, 0.002, 7.955], [-1.566, 2.71, 7.966], [-4.703, 2.725, 7.953], [0.003, 0.028, 7.976], [-6.292, -0.018, 7.969], [-3.174, 0.015, 9.843], [-1.58, 2.7, 9.848], [-4.682, 2.737, 9.84], [-6.264, -0.04, 9.853], [0.013, 0.137, 9.881], [-6.298, 1.907, 10.725], [-1.534, 4.64, 10.74], [-3.051, 1.914, 10.901], [-4.758, -0.822, 10.895], [-7.851, -0.712, 11.223], [-2.086, 3.191, 12.92], [-2.051, 0.462, 12.902], [-5.813, 3.189, 12.892], [-5.769, 0.457, 12.914], [0.014, 4.535, 13.925], [-0.006, 1.826, 14.075], [-3.905, 1.814, 14.366], [-3.955, -0.911, 14.379], [-1.902, 3.184, 15.711], [-5.957, 3.16, 15.686], [-1.905, 0.44, 15.698], [-5.96, 0.468, 15.693], [-3.925, -0.915, 17.137], [0.033, 1.816, 17.031], [-3.949, 1.812, 17.128], [-0.019, 4.54, 17.101], [-1.898, 3.184, 18.567], [-5.973, 3.167, 18.519], [-1.903, 0.458, 18.566], [-5.962, 0.47, 18.543]]}}, {"contact_face": "(100)", "contact_strains_percent": [-4.4, -4.7], "area_angstrom2": 60.0, "formula": "Al28Ga28N63Nb31Rh24", "electron_barrier_eV": 1.74, "hole_barrier_eV": 2.44, "interface_energy_J_per_m2": 0.18, "rough_electron_barrier_at_the_opposite_face_eV": 0.95, "k_mesh": [6, 2, 1], "largest_force_eV_per_angstrom": 0.055, "relaxation_settled": true, "thickest_mixed_layer_angstrom": 0.0, "contact_atoms": 55, "contact_atoms_over_3.6_angstrom_from_the_semiconductors": 35, "structure_from_the_learned_potential": {"lattice_angstrom": [[0.0, 5.448, 0.0], [-11.009, -2.724, 0.0], [2.588, 0.819, 36.171]], "species": ["Nb", "Nb", "Nb", "Nb", "Nb", "Nb", "Rh", "Rh", "Rh", "Rh", "Rh", "Rh", "Nb", "Nb", "Nb", "Nb", "Nb", "Nb", "N", "N", "N", "N", "N", "N", "N", "Ga", "Ga", "Ga", "Ga", "Ga", "Ga", "Ga", "N", "N", "N", "N", "N", "N", "N", "Al", "Al", "Al", "Al", "Al", "Al", "Al", "N", "N", "N", "N", "N", "N", "N", "Ga", "Ga", "Ga", "Ga", "Ga", "Ga", "Ga", "N", "N", "N", "N", "N", "N", "N", "Al", "Al", "Al", "Al", "Al", "Al", "Al", "N", "N", "N", "N", "N", "N", "N", "Ga", "Ga", "Ga", "Ga", "Ga", "Ga", "Ga", "N", "N", "N", "N", "N", "N", "N", "Al", "Al", "Al", "Al", "Al", "Al", "Al", "N", "N", "N", "N", "N", "N", "N", "Ga", "Ga", "Ga", "Ga", "Ga", "Ga", "Ga", "N", "N", "N", "N", "N", "N", "N", "Al", "Al", "Al", "Al", "Al", "Al", "Al", "N", "N", "N", "N", "N", "N", "N", "Nb", "Nb", "Nb", "Nb", "Nb", "Nb", "Nb", "Rh", "Rh", "Rh", "Rh", "Rh", "Rh", "Nb", "Nb", "Nb", "Nb", "Nb", "Nb", "Rh", "Rh", "Rh", "Rh", "Rh", "Rh", "Nb", "Nb", "Nb", "Nb", "Nb", "Nb", "Rh", "Rh", "Rh", "Rh", "Rh", "Rh"], "cartesian_positions_angstrom": [[-1.786, 2.863, -15.656], [-8.903, 0.176, -15.88], [-5.75, 2.771, -15.425], [-5.654, 0.05, -15.449], [-8.913, 2.901, -15.898], [-1.802, 0.138, -15.466], [-7.613, 1.552, -13.82], [-7.604, -1.188, -13.819], [-3.678, 4.241, -13.953], [-10.763, 1.563, -14.236], [-3.69, 1.527, -13.951], [-10.766, -1.199, -14.228], [-1.646, 2.876, -12.729], [-9.428, 0.182, -12.493], [-5.39, 2.955, -12.533], [-5.763, 0.23, -12.539], [-9.286, 2.895, -12.252], [-1.799, 0.147, -12.467], [-3.025, 0.0, -10.594], [0.026, -0.015, -10.665], [-6.259, 0.008, -10.512], [-7.978, 2.726, -10.502], [-4.772, 2.74, -10.542], [-9.444, -0.024, -10.437], [-1.571, 2.702, -10.597], [-11.04, -0.964, -9.872], [-3.166, 1.803, -9.93], [-6.368, 1.837, -9.848], [-7.832, -0.921, -9.836], [-4.619, -0.878, -9.88], [-9.491, 1.772, -9.724], [-1.521, 4.494, -9.832], [-7.853, -0.899, -7.893], [-6.3, 1.832, -7.915], [-11.017, -0.925, -7.923], [-3.15, 1.818, -7.961], [-4.698, -0.893, -7.935], [-9.453, 1.812, -7.833], [-1.555, 4.525, -7.906], [-4.708, 2.734, -7.333], [-9.444, -0.02, -7.291], [-6.276, 0.011, -7.316], [-7.86, 2.734, -7.284], [-1.581, 2.707, -7.32], [-0.016, 0.002, -7.273], [-3.134, 0.01, -7.326], [-9.442, -0.005, -5.427], [-6.288, 0.0, -5.442], [-7.861, 2.724, -5.421], [-3.142, 0.004, -5.449], [-4.715, 2.732, -5.452], [-0.009, 0.0, -5.413], [-1.576, 2.725, -5.449], [-11.016, -0.905, -4.743], [-7.862, -0.904, -4.746], [-9.437, 1.815, -4.746], [-4.714, -0.904, -4.756], [-6.282, 1.817, -4.752], [-1.581, 4.536, -4.748], [-3.147, 1.819, -4.754], [-11.009, -0.908, -2.798], [-7.864, -0.908, -2.798], [-9.436, 1.816, -2.798], [-4.718, -0.908, -2.798], [-6.291, 1.816, -2.798], [-1.573, 4.54, -2.798], [-3.145, 1.816, -2.798], [-9.436, 0.0, -2.226], [-6.291, 0.0, -2.226], [-7.864, 2.724, -2.226], [-3.145, 0.0, -2.226], [-4.718, 2.724, -2.226], [0.0, 0.0, -2.226], [-1.573, 2.724, -2.226], [-9.436, 0.0, -0.334], [-6.291, 0.0, -0.334], [-7.864, 2.724, -0.334], [-3.145, 0.0, -0.334], [-4.718, 2.724, -0.334], [0.0, 0.0, -0.334], [-1.573, 2.724, -0.334], [-11.009, -0.908, 0.334], [-7.864, -0.908, 0.334], [-9.436, 1.816, 0.334], [-4.718, -0.908, 0.334], [-6.291, 1.816, 0.334], [-1.573, 4.54, 0.334], [-3.145, 1.816, 0.334], [-11.009, -0.908, 2.3], [-7.864, -0.908, 2.3], [-9.436, 1.816, 2.3], [-4.718, -0.908, 2.3], [-6.291, 1.816, 2.3], [-1.573, 4.54, 2.3], [-3.145, 1.816, 2.3], [-9.436, 0.0, 2.872], [-6.291, 0.0, 2.872], [-7.864, 2.724, 2.872], [-3.145, 0.0, 2.872], [-4.718, 2.724, 2.872], [0.0, 0.0, 2.872], [-1.573, 2.724, 2.872], [-9.429, 0.001, 4.77], [-6.291, -0.004, 4.778], [-7.854, 2.718, 4.772], [-3.149, 0.001, 4.768], [-4.719, 2.726, 4.775], [0.007, 0.001, 4.77], [-1.581, 2.727, 4.779], [-11.009, -0.902, 5.403], [-7.861, -0.914, 5.421], [-9.428, 1.816, 5.42], [-4.713, -0.91, 5.425], [-6.284, 1.814, 5.436], [-1.575, 4.55, 5.409], [-3.154, 1.81, 5.427], [-9.431, 1.815, 7.398], [-7.866, -0.909, 7.398], [-4.719, -0.921, 7.403], [-6.287, 1.818, 7.415], [-1.577, 4.547, 7.379], [-0.005, 1.827, 7.374], [-3.157, 1.799, 7.412], [-6.287, -0.007, 7.944], [-7.864, 2.732, 7.976], [-11.004, 2.736, 7.908], [-3.152, -0.025, 7.966], [-9.44, -0.008, 7.939], [-4.717, 2.725, 8.004], [-1.59, 2.734, 7.914], [-9.448, -0.041, 9.874], [-7.882, 2.765, 9.884], [-4.721, 2.741, 9.908], [-6.273, -0.003, 9.866], [-10.981, 2.784, 9.808], [-1.602, 2.774, 9.809], [-3.15, -0.082, 9.91], [-1.564, 0.886, 10.713], [-4.684, 0.857, 10.822], [-9.428, -1.876, 11.06], [-7.865, 0.872, 10.728], [-6.256, 3.567, 11.026], [-0.058, 3.604, 10.71], [-3.163, 3.529, 11.19], [-7.815, 2.254, 12.976], [-4.88, -0.472, 13.029], [-0.83, 4.984, 12.817], [-7.823, -0.465, 12.948], [-4.885, 2.266, 13.06], [-0.793, 2.259, 12.826], [-2.792, 0.905, 14.069], [-2.742, 3.622, 14.198], [-6.442, 3.622, 14.818], [-9.844, 0.895, 14.038], [-6.446, 0.892, 14.827], [-9.861, -1.833, 14.1], [-4.395, 2.256, 15.963], [-8.546, 2.262, 16.067], [-0.663, 4.992, 15.625], [-4.393, -0.453, 15.957], [-8.553, -0.458, 16.068], [-0.663, 2.259, 15.631], [-6.438, 3.627, 17.522], [-10.361, -1.816, 17.687], [-2.424, 0.907, 17.238], [-6.445, 0.902, 17.532], [-10.365, 0.908, 17.615], [-2.424, 3.629, 17.27], [-4.313, 2.272, 18.772], [-8.383, 2.308, 19.025], [-1.244, 4.994, 19.309], [-4.315, -0.447, 18.767], [-8.385, -0.433, 19.03], [-1.237, 2.268, 19.314]]}, "structure_relaxed_in_r2scan": {"lattice_angstrom": [[0.0, 5.448, 0.0], [-11.009, -2.724, 0.0], [2.654, 0.742, 36.189]], "species": ["Nb", "Nb", "Nb", "Nb", "Nb", "Nb", "Rh", "Rh", "Rh", "Rh", "Rh", "Rh", "Nb", "Nb", "Nb", "Nb", "Nb", "Nb", "N", "N", "N", "N", "N", "N", "N", "Ga", "Ga", "Ga", "Ga", "Ga", "Ga", "Ga", "N", "N", "N", "N", "N", "N", "N", "Al", "Al", "Al", "Al", "Al", "Al", "Al", "N", "N", "N", "N", "N", "N", "N", "Ga", "Ga", "Ga", "Ga", "Ga", "Ga", "Ga", "N", "N", "N", "N", "N", "N", "N", "Al", "Al", "Al", "Al", "Al", "Al", "Al", "N", "N", "N", "N", "N", "N", "N", "Ga", "Ga", "Ga", "Ga", "Ga", "Ga", "Ga", "N", "N", "N", "N", "N", "N", "N", "Al", "Al", "Al", "Al", "Al", "Al", "Al", "N", "N", "N", "N", "N", "N", "N", "Ga", "Ga", "Ga", "Ga", "Ga", "Ga", "Ga", "N", "N", "N", "N", "N", "N", "N", "Al", "Al", "Al", "Al", "Al", "Al", "Al", "N", "N", "N", "N", "N", "N", "N", "Nb", "Nb", "Nb", "Nb", "Nb", "Nb", "Nb", "Rh", "Rh", "Rh", "Rh", "Rh", "Rh", "Nb", "Nb", "Nb", "Nb", "Nb", "Nb", "Rh", "Rh", "Rh", "Rh", "Rh", "Rh", "Nb", "Nb", "Nb", "Nb", "Nb", "Nb", "Rh", "Rh", "Rh", "Rh", "Rh", "Rh"], "cartesian_positions_angstrom": [[-1.872, 2.853, -15.647], [-8.937, 0.146, -15.947], [-5.86, 2.86, -15.468], [-5.695, 0.135, -15.482], [-9.026, 2.87, -15.896], [-1.855, 0.128, -15.554], [-7.664, 1.523, -13.844], [-7.66, -1.224, -13.847], [-3.763, 4.224, -13.982], [-10.838, 1.529, -14.236], [-3.756, 1.491, -13.976], [-10.841, -1.227, -14.227], [-1.642, 2.865, -12.735], [-9.454, 0.156, -12.519], [-5.36, 2.844, -12.543], [-5.907, 0.125, -12.549], [-9.397, 2.868, -12.257], [-2.004, 0.139, -12.504], [-3.022, 0.004, -10.572], [0.054, -0.009, -10.575], [-6.256, 0.003, -10.496], [-7.99, 2.722, -10.482], [-4.784, 2.731, -10.523], [-9.448, -0.006, -10.427], [-1.564, 2.717, -10.586], [-11.032, -0.947, -9.863], [-3.164, 1.822, -9.939], [-6.384, 1.835, -9.864], [-7.848, -0.927, -9.856], [-4.628, -0.886, -9.904], [-9.47, 1.77, -9.707], [-1.498, 4.508, -9.844], [-7.855, -0.905, -7.88], [-6.304, 1.824, -7.902], [-11.017, -0.918, -7.887], [-3.145, 1.822, -7.944], [-4.696, -0.897, -7.931], [-9.448, 1.81, -7.799], [-1.555, 4.534, -7.893], [-4.714, 2.73, -7.351], [-9.437, -0.022, -7.29], [-6.278, 0.004, -7.332], [-7.857, 2.732, -7.292], [-1.579, 2.717, -7.321], [-0.01, 0.004, -7.276], [-3.137, 0.01, -7.34], [-9.436, -0.009, -5.407], [-6.282, 0.001, -5.435], [-7.858, 2.725, -5.408], [-3.142, 0.005, -5.442], [-4.715, 2.727, -5.448], [-0.005, 0.001, -5.4], [-1.577, 2.724, -5.43], [-11.014, -0.906, -4.748], [-7.854, -0.906, -4.753], [-9.434, 1.814, -4.753], [-4.713, -0.908, -4.766], [-6.281, 1.816, -4.76], [-1.58, 4.538, -4.755], [-3.149, 1.817, -4.762], [-11.009, -0.908, -2.798], [-7.864, -0.908, -2.798], [-9.436, 1.816, -2.798], [-4.718, -0.908, -2.798], [-6.291, 1.816, -2.798], [-1.573, 4.54, -2.798], [-3.145, 1.816, -2.798], [-9.436, 0.0, -2.226], [-6.291, 0.0, -2.226], [-7.864, 2.724, -2.226], [-3.145, 0.0, -2.226], [-4.718, 2.724, -2.226], [0.0, 0.0, -2.226], [-1.573, 2.724, -2.226], [-9.436, 0.0, -0.334], [-6.291, 0.0, -0.334], [-7.864, 2.724, -0.334], [-3.145, 0.0, -0.334], [-4.718, 2.724, -0.334], [0.0, 0.0, -0.334], [-1.573, 2.724, -0.334], [-11.009, -0.908, 0.334], [-7.864, -0.908, 0.334], [-9.436, 1.816, 0.334], [-4.718, -0.908, 0.334], [-6.291, 1.816, 0.334], [-1.573, 4.54, 0.334], [-3.145, 1.816, 0.334], [-11.009, -0.908, 2.3], [-7.864, -0.908, 2.3], [-9.436, 1.816, 2.3], [-4.718, -0.908, 2.3], [-6.291, 1.816, 2.3], [-1.573, 4.54, 2.3], [-3.145, 1.816, 2.3], [-9.436, 0.0, 2.872], [-6.291, 0.0, 2.872], [-7.864, 2.724, 2.872], [-3.145, 0.0, 2.872], [-4.718, 2.724, 2.872], [0.0, 0.0, 2.872], [-1.573, 2.724, 2.872], [-9.433, 0.002, 4.758], [-6.289, 0.004, 4.766], [-7.861, 2.725, 4.763], [-3.152, 0.002, 4.76], [-4.72, 2.725, 4.764], [0.003, -0.002, 4.761], [-1.582, 2.723, 4.762], [-11.009, -0.903, 5.412], [-7.861, -0.907, 5.429], [-9.429, 1.815, 5.43], [-4.719, -0.91, 5.437], [-6.289, 1.82, 5.442], [-1.579, 4.545, 5.417], [-3.156, 1.812, 5.439], [-9.428, 1.813, 7.391], [-7.861, -0.901, 7.386], [-4.72, -0.91, 7.397], [-6.29, 1.825, 7.401], [-1.578, 4.55, 7.368], [-0.004, 1.828, 7.361], [-3.16, 1.806, 7.404], [-6.288, 0.008, 7.968], [-7.861, 2.742, 7.981], [-11.004, 2.738, 7.92], [-3.151, -0.018, 7.985], [-9.44, -0.013, 7.957], [-4.722, 2.733, 8.007], [-1.585, 2.736, 7.927], [-9.447, -0.096, 9.867], [-7.849, 2.766, 9.872], [-4.736, 2.747, 9.903], [-6.277, 0.028, 9.862], [-10.99, 2.762, 9.794], [-1.602, 2.756, 9.802], [-3.154, -0.104, 9.9], [-1.579, 0.844, 10.728], [-4.657, 0.811, 10.873], [-9.464, -2.011, 11.086], [-7.927, 0.83, 10.758], [-6.274, 3.534, 10.962], [-0.031, 3.566, 10.734], [-3.134, 3.42, 11.156], [-7.747, 2.284, 12.986], [-4.891, -0.482, 13.02], [-0.791, 5.002, 12.826], [-7.766, -0.47, 12.911], [-4.898, 2.303, 13.08], [-0.79, 2.274, 12.827], [-2.805, 0.919, 13.989], [-2.768, 3.633, 14.124], [-6.43, 3.65, 14.872], [-9.808, 0.914, 14.024], [-6.439, 0.914, 14.836], [-9.79, -1.815, 14.074], [-4.358, 2.258, 15.936], [-8.522, 2.27, 16.079], [-0.678, 5.003, 15.599], [-4.354, -0.456, 15.926], [-8.53, -0.452, 16.08], [-0.668, 2.276, 15.605], [-6.412, 3.612, 17.576], [-10.361, -1.796, 17.633], [-2.407, 0.877, 17.212], [-6.426, 0.889, 17.526], [-10.328, 0.93, 17.6], [-2.417, 3.603, 17.275], [-4.304, 2.241, 18.752], [-8.371, 2.254, 19.026], [-1.232, 4.967, 19.285], [-4.302, -0.476, 18.747], [-8.373, -0.473, 19.03], [-1.232, 2.245, 19.291]]}}, {"contact_face": "(101)", "contact_strains_percent": [-1.5, -4.4], "area_angstrom2": 25.7, "formula": "Al12Ga15N27Nb11Rh12", "electron_barrier_eV": 0.73, "hole_barrier_eV": 3.45, "interface_energy_J_per_m2": 1.16, "rough_electron_barrier_at_the_opposite_face_eV": 2.18, "k_mesh": [6, 6, 1], "largest_force_eV_per_angstrom": 0.074, "relaxation_settled": true, "thickest_mixed_layer_angstrom": 2.5, "contact_atoms": 23, "contact_atoms_over_3.6_angstrom_from_the_semiconductors": 13, "structure_from_the_learned_potential": {"lattice_angstrom": [[0.0, 5.448, 0.0], [-4.718, -2.724, 0.0], [1.239, 2.325, 37.278]], "species": ["Rh", "Rh", "Nb", "Nb", "Rh", "Nb", "Rh", "N", "N", "N", "Ga", "Ga", "Ga", "N", "N", "N", "Al", "Al", "Al", "N", "N", "N", "Ga", "Ga", "Ga", "N", "N", "N", "Al", "Al", "Al", "N", "N", "N", "Ga", "Ga", "Ga", "N", "N", "N", "Al", "Al", "Al", "N", "N", "N", "Ga", "Ga", "Ga", "N", "N", "N", "Al", "Al", "Al", "N", "N", "N", "Nb", "Ga", "Ga", "Rh", "Rh", "Ga", "Nb", "Nb", "Rh", "Rh", "Nb", "Nb", "Nb", "Rh", "Rh", "Nb", "Nb", "Rh", "Rh"], "cartesian_positions_angstrom": [[-3.269, -0.098, -15.033], [-0.899, 1.274, -14.902], [-0.844, 3.987, -14.581], [-3.247, 2.696, -14.585], [-1.579, 2.514, -12.53], [-2.76, 0.229, -12.554], [-0.176, 0.088, -12.534], [-3.14, 0.002, -10.571], [0.003, 5.438, -10.466], [-1.578, 2.728, -10.465], [-0.005, 1.811, -9.874], [-1.555, 4.528, -9.846], [-3.146, 1.835, -9.844], [-4.71, -0.905, -7.909], [-3.147, 1.808, -7.897], [-1.579, -0.907, -7.898], [-1.57, 2.72, -7.319], [-0.001, 0.002, -7.319], [-3.147, -0.002, -7.311], [-3.146, 0.0, -5.426], [-0.002, 0.001, -5.431], [-1.573, 2.723, -5.431], [-4.719, -0.908, -4.756], [-1.573, 4.54, -4.757], [-3.146, 1.817, -4.758], [-4.718, -0.908, -2.798], [-1.573, 4.54, -2.798], [-3.145, 1.816, -2.798], [-3.145, 0.0, -2.226], [0.0, 0.0, -2.226], [-1.573, 2.724, -2.226], [-3.145, 0.0, -0.334], [0.0, 0.0, -0.334], [-1.573, 2.724, -0.334], [-4.718, -0.908, 0.334], [-1.573, 4.54, 0.334], [-3.145, 1.816, 0.334], [-4.718, -0.908, 2.3], [-1.573, 4.54, 2.3], [-3.145, 1.816, 2.3], [-3.145, 0.0, 2.872], [0.0, 0.0, 2.872], [-1.573, 2.724, 2.872], [-3.147, 0.001, 4.777], [-0.001, 0.0, 4.776], [-1.574, 2.726, 4.782], [-4.717, -0.909, 5.416], [-1.574, 4.546, 5.419], [-3.148, 1.816, 5.416], [-4.716, -0.916, 7.401], [-3.147, 1.812, 7.402], [-1.574, -0.898, 7.417], [-1.57, 2.72, 7.92], [-3.16, 0.004, 7.949], [-4.706, 2.724, 7.952], [-1.561, 2.739, 9.824], [-3.196, -0.003, 9.884], [-4.692, 2.699, 9.895], [-1.606, -0.896, 10.627], [-0.076, 1.78, 10.748], [-3.083, 1.812, 10.763], [-1.686, 1.55, 12.943], [-1.628, 4.267, 13.092], [-4.1, 0.234, 13.093], [-4.031, 2.964, 13.231], [-2.409, 0.256, 15.309], [-2.432, 2.969, 15.376], [-0.075, 4.331, 15.421], [-0.099, 1.676, 15.535], [-1.63, 4.294, 17.773], [-3.971, 2.903, 17.774], [-1.607, 1.527, 17.733], [-3.953, 0.176, 17.749], [-0.76, 2.821, 20.006], [-3.145, 1.447, 19.99], [-0.78, 0.105, 20.286], [-3.137, -1.257, 20.281]]}, "structure_relaxed_in_r2scan": {"lattice_angstrom": [[0.0, 5.448, 0.0], [-4.718, -2.724, 0.0], [1.203, 2.261, 37.198]], "species": ["Rh", "Rh", "Nb", "Nb", "Rh", "Nb", "Rh", "N", "N", "N", "Ga", "Ga", "Ga", "N", "N", "N", "Al", "Al", "Al", "N", "N", "N", "Ga", "Ga", "Ga", "N", "N", "N", "Al", "Al", "Al", "N", "N", "N", "Ga", "Ga", "Ga", "N", "N", "N", "Al", "Al", "Al", "N", "N", "N", "Ga", "Ga", "Ga", "N", "N", "N", "Al", "Al", "Al", "N", "N", "N", "Nb", "Ga", "Ga", "Rh", "Rh", "Ga", "Nb", "Nb", "Rh", "Rh", "Nb", "Nb", "Nb", "Rh", "Rh", "Nb", "Nb", "Rh", "Rh"], "cartesian_positions_angstrom": [[-3.237, -0.067, -15.025], [-0.883, 1.298, -14.914], [-0.807, 3.986, -14.548], [-3.236, 2.735, -14.557], [-1.553, 2.501, -12.531], [-2.729, 0.223, -12.569], [-0.181, 0.132, -12.528], [-3.135, 0.005, -10.58], [-0.001, 5.442, -10.451], [-1.578, 2.726, -10.452], [0.001, 1.817, -9.882], [-1.558, 4.527, -9.848], [-3.148, 1.834, -9.85], [-4.71, -0.903, -7.893], [-3.149, 1.806, -7.88], [-1.583, -0.907, -7.879], [-1.572, 2.72, -7.323], [-0.002, 0.003, -7.323], [-3.149, -0.002, -7.307], [-3.147, -0.001, -5.412], [-0.001, 0.0, -5.423], [-1.573, 2.722, -5.422], [-4.72, -0.909, -4.763], [-1.572, 4.538, -4.765], [-3.146, 1.817, -4.765], [-4.718, -0.908, -2.798], [-1.573, 4.54, -2.798], [-3.145, 1.816, -2.798], [-3.145, 0.0, -2.226], [0.0, 0.0, -2.226], [-1.573, 2.724, -2.226], [-3.145, 0.0, -0.334], [0.0, 0.0, -0.334], [-1.573, 2.724, -0.334], [-4.718, -0.908, 0.334], [-1.573, 4.54, 0.334], [-3.145, 1.816, 0.334], [-4.718, -0.908, 2.3], [-1.573, 4.54, 2.3], [-3.145, 1.816, 2.3], [-3.145, 0.0, 2.872], [0.0, 0.0, 2.872], [-1.573, 2.724, 2.872], [-3.144, 0.001, 4.77], [0.001, 0.0, 4.771], [-1.571, 2.727, 4.778], [-4.714, -0.91, 5.423], [-1.572, 4.548, 5.429], [-3.146, 1.815, 5.423], [-4.711, -0.913, 7.394], [-3.144, 1.813, 7.393], [-1.572, -0.894, 7.405], [-1.568, 2.722, 7.93], [-3.159, 0.007, 7.974], [-4.7, 2.726, 7.97], [-1.555, 2.741, 9.805], [-3.194, 0.0, 9.891], [-4.673, 2.701, 9.884], [-1.591, -0.899, 10.622], [-0.076, 1.777, 10.758], [-3.061, 1.82, 10.785], [-1.568, 1.55, 12.867], [-1.629, 4.24, 13.015], [-4.05, 0.19, 13.132], [-3.994, 2.904, 13.24], [-2.378, 0.194, 15.34], [-2.426, 2.928, 15.305], [-0.074, 4.282, 15.335], [-0.098, 1.633, 15.552], [-1.661, 4.302, 17.757], [-3.998, 2.906, 17.71], [-1.639, 1.538, 17.702], [-3.987, 0.186, 17.698], [-0.809, 2.85, 19.934], [-3.202, 1.506, 19.894], [-0.834, 0.139, 20.272], [-3.192, -1.208, 20.268]]}}, {"contact_face": "(110)", "contact_strains_percent": [-1.2, -6.9], "area_angstrom2": 42.8, "formula": "Al20Ga21N44Nb21Rh20", "electron_barrier_eV": 1.34, "hole_barrier_eV": 2.84, "interface_energy_J_per_m2": 1.09, "rough_electron_barrier_at_the_opposite_face_eV": 1.03, "k_mesh": [6, 4, 1], "largest_force_eV_per_angstrom": 0.099, "relaxation_settled": true, "thickest_mixed_layer_angstrom": 0.2, "contact_atoms": 41, "contact_atoms_over_3.6_angstrom_from_the_semiconductors": 24, "structure_from_the_learned_potential": {"lattice_angstrom": [[0.0, 5.448, 0.0], [-7.864, -2.724, 0.0], [1.573, 1.522, 37.019]], "species": ["Rh", "Nb", "Nb", "Nb", "Rh", "Rh", "Rh", "Rh", "Rh", "Nb", "Nb", "Nb", "N", "N", "N", "N", "N", "Ga", "Ga", "Ga", "Ga", "Ga", "N", "N", "N", "N", "N", "Al", "Al", "Al", "Al", "Al", "N", "N", "N", "N", "N", "Ga", "Ga", "Ga", "Ga", "Ga", "N", "N", "N", "N", "N", "Al", "Al", "Al", "Al", "Al", "N", "N", "N", "N", "N", "Ga", "Ga", "Ga", "Ga", "Ga", "N", "N", "N", "N", "N", "Al", "Al", "Al", "Al", "Al", "N", "N", "N", "N", "N", "Ga", "Ga", "Ga", "Ga", "Ga", "N", "N", "Al", "N", "N", "N", "Al", "Al", "Al", "Al", "N", "N", "N", "N", "Nb", "Nb", "Nb", "Ga", "Rh", "Rh", "Rh", "Nb", "Nb", "Nb", "Rh", "Rh", "Nb", "Nb", "Nb", "Rh", "Rh", "Rh", "Nb", "Nb", "Nb", "Rh", "Rh", "Rh", "Nb", "Nb", "Nb", "Rh", "Rh", "Rh"], "cartesian_positions_angstrom": [[-4.502, 1.561, -14.981], [-4.422, -1.159, -14.782], [-7.058, 1.029, -14.82], [-1.942, 1.828, -14.837], [-7.159, -1.652, -14.755], [-1.748, 4.593, -14.528], [-3.272, 0.695, -12.783], [-5.429, 2.614, -12.754], [-0.796, 2.577, -12.712], [-5.933, -0.058, -12.545], [-0.208, 0.03, -12.502], [-3.116, 3.662, -12.124], [-4.67, 2.765, -10.596], [-1.627, 2.758, -10.577], [-3.14, -0.112, -10.564], [-6.266, 0.01, -10.486], [-0.023, 0.001, -10.446], [-6.256, 1.846, -9.9], [-0.021, 1.854, -9.891], [-3.148, 1.718, -9.902], [-4.739, -0.914, -9.784], [-1.554, 4.529, -9.766], [-6.277, 1.828, -7.938], [-3.146, 1.794, -7.945], [-0.009, 1.831, -7.933], [-4.718, -0.912, -7.874], [-1.574, 4.535, -7.863], [-7.848, -2.711, -7.32], [-6.302, 0.013, -7.318], [-4.713, 2.711, -7.309], [-1.578, 2.709, -7.306], [-3.148, -0.001, -7.284], [-6.296, 0.004, -5.442], [-3.147, 0.003, -5.422], [-4.715, 2.72, -5.437], [0.004, 0.003, -5.443], [-1.578, 2.719, -5.435], [-7.864, -0.907, -4.751], [-4.723, -0.908, -4.752], [-6.291, 1.817, -4.75], [-1.569, 4.54, -4.753], [-3.147, 1.818, -4.742], [-7.864, -0.908, -2.798], [-4.718, -0.908, -2.798], [-6.291, 1.816, -2.798], [-1.573, 4.54, -2.798], [-3.145, 1.816, -2.798], [-6.291, 0.0, -2.226], [-3.145, 0.0, -2.226], [-4.718, 2.724, -2.226], [0.0, 0.0, -2.226], [-1.573, 2.724, -2.226], [-6.291, 0.0, -0.334], [-3.145, 0.0, -0.334], [-4.718, 2.724, -0.334], [0.0, 0.0, -0.334], [-1.573, 2.724, -0.334], [-7.864, -0.908, 0.334], [-4.718, -0.908, 0.334], [-6.291, 1.816, 0.334], [-1.573, 4.54, 0.334], [-3.145, 1.816, 0.334], [-7.864, -0.908, 2.3], [-4.718, -0.908, 2.3], [-6.291, 1.816, 2.3], [-1.573, 4.54, 2.3], [-3.145, 1.816, 2.3], [-6.291, 0.0, 2.872], [-3.145, 0.0, 2.872], [-4.718, 2.724, 2.872], [0.0, 0.0, 2.872], [-1.573, 2.724, 2.872], [-6.295, 0.0, 4.773], [-3.145, 0.002, 4.778], [-4.719, 2.724, 4.773], [-0.002, 0.003, 4.779], [-1.573, 2.722, 4.802], [-7.85, -0.913, 5.42], [-4.722, -0.906, 5.413], [-6.291, 1.816, 5.417], [-1.572, 4.552, 5.411], [-3.161, 1.812, 5.413], [-4.722, -0.897, 7.365], [-6.289, 1.825, 7.371], [-1.575, 2.71, 7.788], [-1.57, 4.533, 7.421], [-3.156, 1.81, 7.437], [-7.856, -0.916, 7.45], [-4.744, 2.762, 7.96], [-6.266, 0.036, 7.974], [-3.168, -0.029, 7.975], [-7.84, 2.695, 7.994], [-4.925, 2.836, 9.826], [-6.097, 0.096, 9.839], [-3.206, -0.078, 9.846], [-7.788, 2.639, 9.878], [-4.494, 1.132, 10.804], [-6.466, -1.611, 10.811], [-1.569, -0.131, 10.986], [-1.709, 2.514, 11.16], [-3.82, 3.825, 11.301], [-7.208, 1.01, 11.339], [-5.445, -0.252, 13.209], [-5.484, 2.471, 13.248], [-2.945, 0.49, 13.355], [-0.131, 2.249, 13.354], [-0.391, 5.07, 13.485], [-2.668, 3.063, 13.555], [-1.611, 4.181, 15.619], [-6.644, -1.937, 15.532], [-4.17, 1.538, 15.56], [-1.386, 1.484, 15.643], [-6.9, 0.8, 15.507], [-4.169, -1.143, 15.553], [-0.131, 2.332, 17.853], [-5.433, 2.564, 17.794], [-2.908, 0.418, 17.84], [-0.27, -0.4, 17.674], [-5.476, -0.162, 17.729], [-2.711, 3.088, 17.817], [-6.772, -1.786, 20.101], [-4.173, 1.498, 19.999], [-1.624, 4.662, 19.979], [-6.883, 1.002, 19.891], [-4.246, -1.191, 19.966], [-1.418, 1.853, 20.115]]}, "structure_relaxed_in_r2scan": {"lattice_angstrom": [[0.0, 5.448, 0.0], [-7.864, -2.724, 0.0], [1.663, 1.359, 36.837]], "species": ["Rh", "Nb", "Nb", "Nb", "Rh", "Rh", "Rh", "Rh", "Rh", "Nb", "Nb", "Nb", "N", "N", "N", "N", "N", "Ga", "Ga", "Ga", "Ga", "Ga", "N", "N", "N", "N", "N", "Al", "Al", "Al", "Al", "Al", "N", "N", "N", "N", "N", "Ga", "Ga", "Ga", "Ga", "Ga", "N", "N", "N", "N", "N", "Al", "Al", "Al", "Al", "Al", "N", "N", "N", "N", "N", "Ga", "Ga", "Ga", "Ga", "Ga", "N", "N", "N", "N", "N", "Al", "Al", "Al", "Al", "Al", "N", "N", "N", "N", "N", "Ga", "Ga", "Ga", "Ga", "Ga", "N", "N", "Al", "N", "N", "N", "Al", "Al", "Al", "Al", "N", "N", "N", "N", "Nb", "Nb", "Nb", "Ga", "Rh", "Rh", "Rh", "Nb", "Nb", "Nb", "Rh", "Rh", "Nb", "Nb", "Nb", "Rh", "Rh", "Rh", "Nb", "Nb", "Nb", "Rh", "Rh", "Rh", "Nb", "Nb", "Nb", "Rh", "Rh", "Rh"], "cartesian_positions_angstrom": [[-4.543, 1.464, -14.997], [-4.512, -1.199, -14.765], [-7.109, 1.073, -14.808], [-2.034, 1.788, -14.763], [-7.317, -1.616, -14.766], [-1.814, 4.514, -14.464], [-3.297, 0.691, -12.759], [-5.465, 2.625, -12.79], [-0.778, 2.589, -12.687], [-5.96, -0.065, -12.629], [-0.218, 0.01, -12.49], [-3.13, 3.645, -12.121], [-4.662, 2.772, -10.562], [-1.627, 2.764, -10.541], [-3.138, -0.105, -10.532], [-6.24, 0.008, -10.509], [-0.025, -0.002, -10.45], [-6.242, 1.842, -9.926], [-0.008, 1.868, -9.932], [-3.146, 1.72, -9.898], [-4.736, -0.91, -9.778], [-1.562, 4.531, -9.759], [-6.276, 1.824, -7.93], [-3.142, 1.799, -7.915], [0.0, 1.83, -7.931], [-4.713, -0.91, -7.847], [-1.569, 4.538, -7.838], [-7.841, -2.709, -7.331], [-6.299, 0.013, -7.325], [-4.711, 2.712, -7.315], [-1.569, 2.709, -7.315], [-3.143, 0.001, -7.285], [-6.294, 0.004, -5.431], [-3.143, 0.002, -5.406], [-4.713, 2.719, -5.425], [0.01, 0.005, -5.434], [-1.572, 2.718, -5.425], [-7.861, -0.908, -4.757], [-4.722, -0.909, -4.76], [-6.288, 1.817, -4.757], [-1.563, 4.539, -4.762], [-3.143, 1.817, -4.749], [-7.864, -0.908, -2.798], [-4.718, -0.908, -2.798], [-6.291, 1.816, -2.798], [-1.573, 4.54, -2.798], [-3.145, 1.816, -2.798], [-6.291, 0.0, -2.226], [-3.145, 0.0, -2.226], [-4.718, 2.724, -2.226], [0.0, 0.0, -2.226], [-1.573, 2.724, -2.226], [-6.291, 0.0, -0.334], [-3.145, 0.0, -0.334], [-4.718, 2.724, -0.334], [0.0, 0.0, -0.334], [-1.573, 2.724, -0.334], [-7.864, -0.908, 0.334], [-4.718, -0.908, 0.334], [-6.291, 1.816, 0.334], [-1.573, 4.54, 0.334], [-3.145, 1.816, 0.334], [-7.864, -0.908, 2.3], [-4.718, -0.908, 2.3], [-6.291, 1.816, 2.3], [-1.573, 4.54, 2.3], [-3.145, 1.816, 2.3], [-6.291, 0.0, 2.872], [-3.145, 0.0, 2.872], [-4.718, 2.724, 2.872], [0.0, 0.0, 2.872], [-1.573, 2.724, 2.872], [-6.299, 0.0, 4.76], [-3.136, 0.004, 4.77], [-4.712, 2.724, 4.759], [-0.006, 0.006, 4.77], [-1.57, 2.724, 4.776], [-7.862, -0.907, 5.446], [-4.72, -0.902, 5.41], [-6.29, 1.82, 5.415], [-1.569, 4.537, 5.441], [-3.145, 1.82, 5.436], [-4.721, -0.89, 7.346], [-6.286, 1.829, 7.353], [-1.575, 2.702, 7.967], [-1.566, 4.522, 7.428], [-3.148, 1.82, 7.42], [-7.86, -0.908, 7.437], [-4.737, 2.764, 7.948], [-6.268, 0.037, 7.963], [-3.163, -0.019, 7.965], [-7.836, 2.701, 7.992], [-4.911, 2.843, 9.795], [-6.1, 0.099, 9.816], [-3.209, -0.044, 9.826], [-7.767, 2.653, 9.863], [-4.515, 1.141, 10.786], [-6.43, -1.594, 10.801], [-1.562, -0.082, 10.933], [-1.691, 2.56, 10.994], [-3.84, 3.841, 11.296], [-7.154, 1.061, 11.336], [-5.484, -0.224, 13.232], [-5.486, 2.541, 13.262], [-2.976, 0.501, 13.327], [-0.182, 2.313, 13.306], [-0.41, 5.176, 13.416], [-2.617, 3.071, 13.458], [-1.669, 4.252, 15.539], [-6.671, -1.804, 15.482], [-4.18, 1.47, 15.496], [-1.417, 1.492, 15.59], [-6.949, 0.972, 15.458], [-4.162, -1.224, 15.493], [-0.102, 2.463, 17.686], [-5.443, 2.547, 17.646], [-2.94, 0.347, 17.731], [-0.307, -0.23, 17.673], [-5.498, -0.193, 17.642], [-2.692, 3.007, 17.724], [-6.734, -1.858, 19.988], [-4.21, 1.367, 19.841], [-1.689, 4.431, 19.894], [-6.967, 0.979, 19.787], [-4.234, -1.318, 19.827], [-1.37, 1.612, 19.866]]}}], "notes_on_the_results": {"notes": ["in cells 1 and 2 the two interfaces together hold much more N than the semiconductor's formula gives, as the search could add and remove atoms; a real contact with less N to draw on could have another barrier", "in 1 of its 4 cells the two crystals have mixed, so the interface isn't abrupt: the barrier there is that of the mixed layer found, and not of the contact's own crystal and face, and the interface energy includes the heat of that reaction, as far as this thin cell and short search let it go", "the search could add or remove atoms at the chemical potentials given, as if from a reservoir, and the interface energy includes what that gained; had the two crystals been their only source, with pure elements left over or the alloy's proportions shifted, the same cells would give 1.36 J/m², or less if those elements reacted in turn"]}, "run_times": ["structure search with the learned potential PET-MAD, 6 runs (77 to 200 atoms): 341 to 1,421 s each on 16 vCPUs (AMD EPYC, Intel Xeon).", "r²SCAN relaxation in our DFT code, 4 runs (77 to 174 atoms): 204 to 472 s each on 16 vCPUs (AMD EPYC, Intel Xeon).", "r²SCAN single point in our DFT code (124 atoms): 533 s on 16 vCPUs (AMD EPYC).", "r²SCAN single point in our DFT code, 3 runs (77 to 174 atoms): 144 to 194 s each on 16 vCPUs (AMD EPYC, Intel Xeon)."]}